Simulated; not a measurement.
{"fragment": "CH4", "formula": "CH4", "face": "NiSi(111)", "about": "Part of a network of reactions for the thermal atomic layer deposition of NiSi on itself. The slab was cut from the crystal at rev-vdW-DF2's lattice (a = 5.156, b = 3.364, c = 5.600 Å), and is 8.2 Å thick, with its lowest 57% of atoms held and Ni and Si outermost. In rev-vdW-DF2 it had the lowest surface energy, by only 1 to 3%, of 39 endings of 9 low-index faces that aren't polar, each in its smallest cell, at chemical potentials midway between those of the film's equilibria with its two neighbouring solids. In rev-vdW-DF2's tests of this slab with Cl, CO and an adatom, a finer k-mesh than the energies' moved an energy of adsorption by up to 0.01 eV (0.8%), a wider cell (where the site was the same) by 0.009 eV (0.7%), and more held layers by 0.03 eV (2.3%), where the percentages are of those energies' mean size.", "method": "Plane-wave PAW DFT. rev-vdW-DF2 made the structures and vibrations, from starts that learned potentials proposed, and r²SCAN+rVV10, optB88-vdW and RPBE are single points on those structures. optB88-vdW is close kin to rev-vdW-DF2, so their agreement shows little, and RPBE has no dispersion, so it binds large fragments too weakly. A star marks what is adsorbed. Each fragment is alone in its cell on a clean face, where a film that grows is crowded and rough. Energies are electronic, with no zero-point energy unless they say so. The slab is Ni42Si48, with its lowest 51 atoms held, in a cell of 1.16 nm² by 25 Å, with a dipole correction. Its k-mesh is 2×2 shifted for structures and 3×3 shifted for energies, which are extrapolated from a Gaussian smearing of 0.2 eV. Each energy had a search for lower electronic states. rev-vdW-DF2's also tested for a magnet, and the other methods have spin only where it found one. Free molecules and solids were relaxed in rev-vdW-DF2 too, in cells and meshes of their own, and each method has one cutoff for them and the slab. Atoms count as bonded within 1.22 times the sum of their covalent radii plus 0.1 Å, and hollows of different stacking aren't told apart. Wavenumbers are with the slab held still, so by the reduced mass the stretch of a bond to one of its atoms is too low, by up to about half where that atom is much the lighter.", "search": "The learned potential PET-MAD relaxed 32 starts, which were made by docking it at random sites. It then tried 16 changes to the lowest. Another learned potential relaxed 96 more starts. DFT relaxed 5 of the proposed structures.", "known_errors": ["Against 9 binding energies of H, O and small molecules on Ru, Rh and Ir, derived from measurements, the mean absolute error was 0.33 eV (29% of the mean size) in rev-vdW-DF2, 0.49 (43%) in r²SCAN+rVV10, 0.33 (29%) in optB88-vdW and 0.29 (25%) in RPBE. In rev-vdW-DF2, all of them were too strong. RPBE's error is mostly that of NH₃ and two alkanes, which it binds too weakly or not at all. In rev-vdW-DF2, 7 differences between them of over 0.2 eV (0.61 on average) were 25% off, and 100% had the right sign. So rev-vdW-DF2 missed our pass mark (0.2 eV and 25%, with differences under 50% off and 85% right in sign). Trends between faces are barely tested. No measured case had a halogen, a precursor or a large ligand, or was on Mo or a compound.", "A random 75 early fragments were searched again, about three times as hard and from another seed. In rev-vdW-DF2 that found a state over 0.1 eV lower (3% of a mean formation energy) in 6 of them, by at most 0.8 eV. The larger ones among them had had about 50 to 65 starts on PET-MAD, where later ones have 112."], "adsorption_energy_eV": {"reaction": "CH4(g) → CH4*", "rev-vdW-DF2": -0.16, "r²SCAN+rVV10": -0.16, "optB88-vdW": -0.2, "RPBE": 0.07, "range": "0.27 eV, 183% of their mean size (0.04 eV without RPBE)", "signs": "differ, but only by RPBE's"}, "desorption": {"about": "Whole, by detailed balance with an ideal gas, assuming that every collision sticks with no barrier, on 15 sites a nm². It may react sooner. The adsorbate's atoms vibrate harmonically on a rigid slab, with imaginary modes and those under 50 cm⁻¹ raised to that, which understates the entropy of what is loosely bound.", "°C": [200, 300, 400], "rev-vdW-DF2_zero_point_change_on_adsorbing_eV": 0.02, "free_energy_of_adsorption_at_10_Pa_eV": {"rev-vdW-DF2": [0.64, 0.79, 0.94], "r²SCAN+rVV10": [0.64, 0.79, 0.94], "optB88-vdW": [0.6, 0.75, 0.9]}, "log10_rate_constant_per_s": {"rev-vdW-DF2": [11.2, 11.3, 11.3], "r²SCAN+rVV10": [11.1, 11.2, 11.2], "optB88-vdW": [10.7, 10.9, 11.0], "range": [0.5, 0.4, 0.3]}, "unbound_at_this_structure_or_too_weakly_bound_for_a_rate_in": ["RPBE"]}, "in_rev-vdW-DF2": {"bonded": "no bond to the slab", "bonds_to_the_slab_Å": "none, and the nearest contact is 3.42 Å", "own_bonds_Å": {"C1–H2": 1.1, "C1–H3": 1.1, "C1–H4": 1.1, "C1–H5": 1.1}, "bader_charge_e": -0.02, "bader_charges_e": {"C1": -0.01, "H2": -0.01, "H3": -0.01, "H4": -0.01, "H5": 0.01}, "work_function_eV": {"clean": 4.92, "with_it": 4.88}, "largest_move_of_a_slab_atom_Å": 0.01, "wavenumbers_cm-1": "20 35 60 73 82 91 1283 1287 1289 1502 1502 2937 3041 3043 3056", "structure_Å": "C1 0.00 0.00 3.04; H2 -0.40 0.96 2.70; H3 -0.52 -0.82 2.53; H4 1.07 -0.05 2.82; H5 -0.15 -0.09 4.12"}, "run_times": ["a search for a fragment's poses with the learned potential PET-MAD (95 atoms): 134 s on 16 vCPUs (AMD EPYC).", "relaxations with a learned potential, and not DFT (95 atoms): 15 s on one shared H100.", "rev-vdW-DF2 relaxation of a slab, 6 runs (90 to 95 atoms): 40 to 330 s each on 16 vCPUs (AMD EPYC, Intel Xeon).", "rev-vdW-DF2 single point on a slab, with a search for lower electronic states, 3 runs (90 to 95 atoms): 27 to 316 s each on 16 vCPUs (AMD EPYC).", "r²SCAN+rVV10 single point on a slab, with a search for lower electronic states, 2 runs (90 to 95 atoms): 126 to 228 s each on 16 vCPUs (AMD EPYC).", "optB88-vdW single point on a slab, with a search for lower electronic states, 2 runs (90 to 95 atoms): 44 to 77 s each on 16 vCPUs (AMD EPYC).", "RPBE single point on a slab, with a search for lower electronic states, 2 runs (90 to 95 atoms): 29 to 48 s each on 16 vCPUs (AMD EPYC).", "rev-vdW-DF2 force constants of an adsorbate by finite differences in the DFT code (95 atoms): 596 s on 16 vCPUs (AMD EPYC)."]}